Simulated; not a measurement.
{"film": "amorphous In–Zn oxide (In:Zn = 1:3)", "defect": "one added H", "method": "Plane-wave PAW DFT in VASP 6.6.1, with the potentials In_d, Ga_d_GW, Zn, O and H, at 450 eV, in a periodic amorphous cell of about 72 metal atoms, made self-consistent at the one k-point (¼, ¼, ¼). Each run begins with a rough one in PBEsol, which in a charged cell gives a BRMIX warning, as it starts from neutral atoms. Every run is a single point at a structure that r²SCAN relaxed in our DFT code, in a cell that a learned potential had quenched. A defect's structure is a minimum from a search about one site. It needn't be the lowest there, nor its charge the stable one. The cell has one defect for about 100 O, and a uniform background cancels any charge. Its O are matched to the perfect film's by the least movement, which also names any vacant site, and a distance from the defect is from the nearest of that site and its H. r²SCAN and LAK are meta-GGAs, and HSE06 is a screened hybrid. A shift is a core electron's binding energy, as XPS sees it, less its element's mean in the perfect cell. An initial-state shift has no hole, and is that of the depth of r²SCAN's 1s level, for the metals too. A shift with the hole comes from the cost in total energy of taking an electron from one atom's O 1s, In 3d, Ga 2p or Zn 2p shell and out of the cell, while the valence electrons relax, without spin, and the atoms and the other core electrons are held. That cost less the 1s level's depth is set against its mean over eight O, or two atoms of that metal, drawn at random from the perfect cell, and the difference is added to the initial-state shift. A defect's cell is aligned with the perfect one on the levels of the half of the atoms that lie furthest from the defect. The atoms described are any hydroxyl's O, the nearest metal to any H on metal and, where electrons are trapped, the nearby metal or pair of metals whose spheres gain most s electrons in r²SCAN. Beside an H, those must also match the metals that hold the electrons in our DFT code. If that leaves no O or no metal, the most changed one is added, which is that within 4 Å whose 1s level the defect moves most, up or down. In, Ga and Zn count as bonded to O within 2.65, 2.35 and 2.5 Å, and to H within 2.45, 2.2 and 2.25, and H to O within 1.3.", "film's_making": "The film is modelled by 7 cubic, periodic and stoichiometric cells of 153 atoms, with no surface and no hydrogen of their own. A learned potential cooled each from a melt, at 30 K/ps from 1,900 to 700 K, at no pressure. Most compositions were cooled more slowly, but those like this one then tend to crystallise. 3 more of this film's cells were dropped for beginning to crystallise. r²SCAN relaxed the cells to zero pressure, though a cube keeps a shear stress of about 1 GPa, and aged them: it put a vacancy (neutral, and +2) or a proton at each O, or a hydride beside each metal atom, relaxed, undid that and relaxed again, and kept any form that was over 0.04 eV lower with no O–O or metal–metal bond. A wider search can still find lower ones. A sputtered or ALD film isn't made so, and its structure may differ.", "known_errors": "An initial-state shift can have the wrong sign beside a defect: in our first 450 or so defects, r²SCAN's hole added 0.4 to 1.0 eV at a hydroxyl, and took 0.3 to 1.0 eV from a metal with trapped electrons, 0.2 ± 0.1 from a hydride's metal and 0.1 ± 0.2 from an O beside a vacancy. Beside a charged defect that was alone, with no free carriers, the shifts would be roughly 0.2 eV higher for each positive charge and lower for each negative one, which can be 100% of them, and that isn't added. The few drawn atoms leave the zero of the shifts with a hole unsure by about 0.04 eV, or 8% of a shift of 0.5 eV. In five defects' cells, a cutoff of 600 eV or four k-points moved r²SCAN's shifts by at most 0.01 eV, or 2% of their mean size. Between gases, such shifts were within about 5% of those of PySCF with all electrons, though each metal had only two or three gases. No larger cell was tried, and no second code has repeated a film.", "lab_check": "Against hydroxyls' measured O 1s shifts in eight crystalline hydroxides and oxyhydroxides, r²SCAN's were 14% (0.16 eV) off on average, mostly too small, which passes our bar of 25%. LAK's and HSE06's were 12% off. In amorphous InGaZnO₄, ZnGa₂O₄ and ZnAl₂O₄, seven separations of O 1s from a metal's line, less the same in that metal's own oxide, were 92% (0.23 eV) off in r²SCAN, which misses that bar, though the sources themselves scatter by 0.1 to 0.3 eV. The shifts of metal–metal bonds in GaSe and InSe had the right sign and were 33% too small, but are too few for a test. No shift at a vacancy or a hydride was checked.", "series": "XPS shifts: added H atoms in amorphous In–Zn oxide (In:Zn = 1:3)", "cell": {"name": "cell 4, site 144", "atoms_with_no_defect": "In18 Zn54 O81", "side_Å": 12.36, "film's_density_g/cm³": 6.03}, "charge": "−1", "hydrogen_is": "H on metal", "atoms_within_4_Å_of_the_defect_or_described_below,_by_their_numbers_in_this_cell,_xyz_in_Å": "H 153: 0.00 0.00 0.00; Zn 60: 1.58 -0.26 -0.55; In 13: -0.76 -0.54 1.62; O 144: 0.89 0.98 -2.02; O 109: 0.71 -2.24 0.87; Zn 28: -0.06 2.37 -1.03; O 138: -1.76 1.99 -0.07; O 134: 0.32 1.26 2.35; Zn 32: -0.31 -0.26 -2.79; O 103: -2.29 -1.73 0.60; O 88: -2.12 -0.67 -2.20; O 82: 3.13 0.76 0.02; Zn 58: -2.76 0.99 -1.40; O 150: 2.56 -1.85 -1.28; O 126: 1.14 3.34 0.20; Zn 64: -0.30 -3.61 -0.09; Zn 50: -2.48 -2.34 -1.37; O 87: -2.37 0.51 2.82; O 92: 0.42 -1.93 -3.26; Zn 70: -3.27 1.40 1.40; O 84: -0.54 -1.68 3.48", "about_this_form": ["This form came from a search for H on metal, which usually isn't the lowest at this charge: in r²SCAN a hydroxyl beside a metal–metal bond is often lower."], "atoms": [{"line": "O 1s of atom 109", "is": "the most changed O within 4 Å", "neighbours_(and_how_many_O_each_metal_has)": "Zn at 1.96 Å (4 O), Zn at 2.08 Å (4 O), In at 2.12 Å (6 O), In at 2.37 Å (5 O)", "from_the_defect_Å": 2.51, "in_the_perfect_film": "Zn at 2.01 Å (4 O), Zn at 2.03 Å (4 O), In at 2.18 Å (5 O), In at 2.29 Å (6 O)", "moved_from_there_Å": 0.62, "initial-state_shift_in_r²SCAN_eV": -0.48, "of_which_the_change_from_the_perfect_film_eV": -0.56, "shift_with_the_hole_eV": {"r²SCAN": -0.57, "LAK": -0.59, "HSE06": -0.59}}, {"line": "Zn 2p of atom 60", "is": "the nearest metal to an H on metal", "neighbours": "O at 1.95, 2.00 and 2.05 Å; H at 1.69 Å; nearest metal Zn at 2.93 Å", "from_the_defect_Å": 1.69, "in_the_perfect_film": "O at 1.94, 1.99, 2.01 and 2.02 Å; nearest metal Zn at 2.98 Å", "moved_from_there_Å": 0.16, "initial-state_shift_in_r²SCAN_eV": 0.24, "of_which_the_change_from_the_perfect_film_eV": 0.35, "shift_with_the_hole_eV": {"r²SCAN": -0.06, "LAK": -0.09, "HSE06": -0.08}}], "other_atoms_within_4_Å": {"columns": "the atom (and its neighbours), its distance from the defect in Å, its initial-state shift in r²SCAN, and the change in that from the perfect film, in eV", "rows": ["In 13 (5 O and 1 H, was 5 O) 1.87 0.23 0.17", "O 144 (Zn4) 2.41 -0.07 -0.30", "Zn 28 (4 O) 2.59 -0.10 -0.02", "O 138 (Zn4) 2.66 -0.15 -0.05", "O 134 (InZn3, was InZn2) 2.68 -0.36 -0.10", "Zn 32 (4 O) 2.82 -0.43 -0.05", "O 103 (In2Zn2, was In2Zn) 2.93 -0.34 -0.11", "O 88 (InZn3) 3.13 -0.15 -0.01", "O 82 (In2Zn) 3.23 -0.21 0.09", "Zn 58 (4 O) 3.25 0.00 0.03", "O 150 (In2Zn2) 3.41 0.08 0.08", "O 126 (In2Zn2) 3.54 -0.04 -0.03", "Zn 64 (4 O) 3.63 -0.18 -0.04", "Zn 50 (4 O) 3.67 -0.38 0.00", "O 87 (InZn3) 3.72 0.03 -0.01", "O 92 (Zn3) 3.81 -0.63 -0.13", "Zn 70 (4 O) 3.82 -0.28 0.01", "O 84 (InZn3) 3.90 0.26 0.05"]}, "initial-state_shifts_in_r²SCAN_of_the_cell's_81_O": {"mean_change_from_the_perfect_film_of_the_12_within_4_Å_eV": -0.09, "greatest_eV": {"here": 0.7, "at_the_same_sites_in_the_perfect_film": 0.7}, "number_over_+0.8_eV": {"here": 0, "at_the_same_sites_in_the_perfect_film": 0}}, "rough_addition_to_the_shifts_beside_the_defect_if_it_were_alone,_with_no_background_or_free_carriers,_as_a_point_charge_in_the_film's_calculated_static_permittivity_eV": -0.2, "mean_seconds_for_one_hole_on_16_vCPUs,_with_the_last_two_starting_from_r²SCAN's_orbitals": {"the start in PBEsol": 152, "r²SCAN": 310, "LAK": 432, "HSE06": 1540}, "run_times": ["r²SCAN ground state, with core levels and field gradients, in VASP, 2 runs (153 to 154 atoms): 417 to 559 s each on 16 vCPUs (AMD EPYC, Intel Xeon).", "single points with a core hole in r²SCAN, then LAK, then HSE06, in VASP, 2 runs (154 atoms): 1,586 to 3,283 s each on 16 vCPUs (Intel Xeon).", "LAK ground state, with core levels and field gradients, in VASP (154 atoms): 503 s on 16 vCPUs (AMD EPYC).", "HSE06 ground state, with core levels and field gradients, in VASP (154 atoms): 2,770 s on 16 vCPUs (AMD EPYC)."]}